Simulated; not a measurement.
{"formula": "BaSrHgAs2", "space_group": "Cmc2_1", "property": "electric field gradients and quadrupole couplings", "method": {"name": "r²SCAN+rVV10", "program": "dft", "known_error": "These runs use's own PAW data, which differ from the ground state's."}, "notes": ["The gradients are for atoms at rest. Vzz is the tensor's principal value of largest size. A coupling is the size of eQVzz/h, for the isotope's tabulated quadrupole moment Q (Stone, IAEA, INDC(NDS)-0833, 2021). A site's number counts its element's sites in the structure's order.", "Spin–orbit coupling is left out, which can move the gradients at and beside Hg. In our tests it moved some heavy elements' by next to nothing, and Bi's in Bi₂Se₃ by over half.", "We haven't compared a gradient at Hg with measurement, so the known error doesn't cover it."], "caution": "Some of these results are doubtful; see the notes after them.", "values": {"sites": {"Ba": {"Vzz_1e21_V_per_m2": 6.29, "asymmetry": 0.35, "isotope": "137Ba", "quadrupole_coupling_size_MHz": 35.9, "highest_NQR_line_MHz": 18.3}, "Sr": {"Vzz_1e21_V_per_m2": 2.1, "asymmetry": 0.5, "isotope": "87Sr", "quadrupole_coupling_size_MHz": 15.5, "highest_NQR_line_MHz": 2.52}, "Hg": {"Vzz_1e21_V_per_m2": 13.2, "asymmetry": 0.86, "Vzz_axis": "at 83° to its shortest bond (to As)", "isotope": "201Hg", "quadrupole_coupling_size_MHz": 124, "highest_NQR_line_MHz": 69.1}, "As1": {"Vzz_1e21_V_per_m2": -17.7, "asymmetry": 0.51, "isotope": "75As", "quadrupole_coupling_size_MHz": 133, "highest_NQR_line_MHz": 69.3}, "As2": {"Vzz_1e21_V_per_m2": 16.4, "asymmetry": 0.93, "isotope": "75As", "quadrupole_coupling_size_MHz": 123, "highest_NQR_line_MHz": 70.1}}}, "structure": {"cell": {"a": 4.526, "b": 17.582, "c": 7.513}, "sites": [["Ba", "4a", 0, 0.2019, 0], ["Sr", "4a", 0, 0.0282, 0.3305], ["Hg", "4a", 0, 0.4045, 0.1702], ["As", "4a", 0, 0.1694, 0.568], ["As", "4a", 0, 0.4391, 0.5412]], "relaxed_in": "r²SCAN+rVV10", "starting_structure": "a guess, made by putting other elements into another crystal's structure, and relaxing or resizing it with learned potentials"}, "ground_state": {"method": "r²SCAN+rVV10", "program": "dft", "energy_above_hull_meV_per_atom": 0, "magnetic_order": "none"}, "notes_on_the_results": {"notes": ["Where the asymmetry is near 1, Vzz's sign and axis say little.", "The remaining notes are on the crystal's structure and ground state.", "In r²SCAN+rVV10, a gap as narrow as this crystal's is often half the real one, or less."]}, "run_times": {"this_property": ["r²SCAN+rVV10 single point with electric field gradients (10 atoms, 160 k-points): 72 s on 4 vCPUs (Intel Xeon)."]}}